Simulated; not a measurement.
{"formula": "Rb2ZrS3", "space_group": "Cmcm", "property": "spin–orbit splittings at the band edges", "method": {"name": "r²SCAN with spin–orbit coupling", "program": "dft", "known_error": "In our tests on 11 semiconductors with no atom heavier than tellurium, r²SCAN's split-off energies were typically 5% under the measured ones (in Carrier and Wei, arXiv:cond-mat/0403409), while its gaps are usually too narrow, and its spin splittings have had only one test against measurement (Sakano et al., arXiv:1205.3005)."}, "notes": ["The bands, and so the gap, were made self-consistent with spin–orbit coupling, with no atom moved.", "The crystal has an inversion, which with time reversal keeps every level twofold, so no band's spins are split.", "Coordinates of k are in the reciprocal axes of the conventional cell.", "The remaining notes are on the crystal's structure and ground state.", "The gap in r²SCAN+rVV10 is typically 20 to 30% too narrow, by our tests."], "structure": {"cell": {"a": 12.181, "b": 8.785, "c": 6.828}, "sites": [["Rb", "8g", 0.1573, 0.1635, 0.25], ["Zr", "4c", 0, 0.586, 0.25], ["S", "4c", 0, 0.8534, 0.25], ["S", "8e", 0.3595, 0, 0]], "relaxed_in": "r²SCAN+rVV10", "starting_structure": "a calculated one, made by putting other elements into a structure from the Materials Project or the Crystallography Open Database and relaxing it with the learned potential PET-OMat"}, "values": {"r²SCAN_gap_without_the_coupling_eV": 2.06, "r²SCAN_gap_with_the_coupling_eV": 2.06, "valence_top_at": "zone-boundary point k = (1, 0, 0)", "conduction_bottom_at": "zone-boundary point k = (1, 0, 0)", "valence_spin_splitting_meV": 0, "valence_spin_splitting_coefficient_α_eV_Å": 0, "conduction_spin_splitting_meV": 0, "conduction_spin_splitting_coefficient_α_eV_Å": 0}, "ground_state": {"method": "r²SCAN+rVV10", "program": "dft", "energy_above_hull_meV_per_atom": 0, "magnetic_order": "none"}, "notes_on_the_results": {"notes": ["Without the coupling, neither edge is a threefold level that lies clear of the other bands, so no split-off energy is given."]}, "run_times": {"this_property": ["r²SCAN single point, 2 runs (12 atoms): 10 s (36 k-points) and 19 s (120 k-points) on 4 vCPUs (Intel Xeon).", "r²SCAN single point with band energies (12 atoms, 36 k-points, bands at 58 k-points): 5 s on 16 vCPUs (AMD EPYC).", "r²SCAN single point with band energies (12 atoms, 36 k-points, bands at 4 k-points): 10 s on 4 vCPUs (Intel Xeon).", "r²SCAN+SOC single point with band energies (12 atoms, 36 k-points, with a search for the band edges over many further k-points): 10 s on 16 vCPUs (AMD EPYC).", "Together these used 6.6 vCPU-minutes."]}}